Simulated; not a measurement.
{"formula": "La2YZrP4", "space_group": "P2/m", "property": "electric field gradients and quadrupole couplings", "method": {"name": "r²SCAN", "program": "dft", "known_error": "In our tests on 74 crystals, 83 quadrupole couplings of various elements lay typically 10% from the measured ones, and within 25% four times in five, though small ones can be far off."}, "notes": ["The gradients are for atoms at rest. Vzz is the tensor's principal value of largest size. A coupling is the size of eQVzz/h, for the isotope's tabulated quadrupole moment Q (Stone, IAEA, INDC(NDS)-0833, 2021). A site's number counts its element's sites in the structure's order."], "caution": "Some of these results are doubtful; see the notes after them.", "structure": {"cell": {"a": 7.023, "b": 4.051, "c": 7.084, "beta": 109.15}, "sites": [["La", "1a", 0, 0, 0], ["La", "1e", 0.5, 0.5, 0], ["Y", "1f", 0, 0.5, 0.5], ["Zr", "1g", 0.5, 0, 0.5], ["P", "2m", 0.2524, 0, 0.7282], ["P", "2n", 0.2673, 0.5, 0.2766]], "relaxed_in": "r²SCAN", "starting_structure": "a calculated one from the Alexandria database"}, "values": {"sites": {"La1": {"Vzz_1e21_V_per_m2": -0.91, "asymmetry": 0.32, "Vzz_axis": "at 69° to its shortest bond (to P)", "isotope": "139La", "quadrupole_coupling_size_MHz": 4.52, "highest_NQR_line_MHz": 0.959}, "La2": {"Vzz_1e21_V_per_m2": -0.92, "asymmetry": 0.59, "Vzz_axis": "at 44° to its shortest bond (to P)", "isotope": "139La", "quadrupole_coupling_size_MHz": 4.56, "highest_NQR_line_MHz": 0.941}, "Y": {"Vzz_1e21_V_per_m2": 0.76, "asymmetry": 0.66}, "Zr": {"Vzz_1e21_V_per_m2": -1.43, "asymmetry": 0.8, "isotope": "91Zr", "quadrupole_coupling_size_MHz": 6.1, "highest_NQR_line_MHz": 1.67}, "P1": {"Vzz_1e21_V_per_m2": 1.02, "asymmetry": 0.03}, "P2": {"Vzz_1e21_V_per_m2": -1.13, "asymmetry": 0.24}}}, "ground_state": {"method": "r²SCAN", "program": "dft", "energy_above_hull_meV_per_atom": 29, "magnetic_order": "none"}, "notes_on_the_results": {"notes": ["At Y, Zr, P1 and P2, a coarser mesh of k-points may change the gradient by up to a quarter, or by 0.04 × 10²¹ V/m² where it is small."]}, "run_times": {"this_property": ["r²SCAN single point with electric field gradients, 2 runs (8 atoms): 14 s (960 k-points) and 28 s (2,000 k-points) on 16 vCPUs (AMD EPYC)."]}}